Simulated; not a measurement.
{"formula": "ScZnGe", "space_group": "P6_3/mmc", "property": "orbital make-up of the electronic states", "method": {"name": "r²SCAN, with Löwdin's projections of the states", "program": "our DFT code", "known_error": "In our tests on 61 crystals, our DFT code and VASP agreed within 0.05 eV on a centre and 1 point on a share nine times in ten, but another choice of orbitals often changes a share by 10 to 60% of itself, and typically moves a centre by 0.1 eV, or by 0.3 for an early metal's d and 0.7 for a metal's p."}, "notes": ["Our DFT code projects the states on free atoms' orbitals, made orthogonal by Löwdin's method, and our own script averages over energy, so counts and shares are approximate.", "A shell's centre is the mean energy of the middle 80% of its filled states, over all its element's atoms, and its marks are the means around their 10% and 90% points. Its count includes its share of the bonds, so a formally empty shell has one too.", "In our tests against measurement (in arXiv:1505.05245 and arXiv:2007.11150), r²SCAN put the d states of Zn and Cd 1.6 to 3.2 eV too high.", "Energies are from the Fermi level, and states are counted down to −17 eV. A shell may have gaps between its marks, so its centre is a mean and needn't be a level. Weight in a distant band can pull a mark far out, and the centre too.", "Densities of states are of both spins, and are converged to about 5%, except beside narrow peaks and in dips. Those at the Fermi level are averaged over about 0.1 eV, so beside a steep edge they take in its tail.", "The rest of the states lies in shells that aren't named, such as most elements' outer s, or in no orbital, as between the atoms. Most metals' empty p shells aren't projected on, so their neighbours' counts and shares take in part of that weight.", "The d shell of Sc is wide enough to take in part of the neighbours' states, so its weight in the filled states and at the Fermi level can be too high."], "values": {"filled_shells": {"Sc 3d": {"electrons_per_atom": 2.0, "centre_eV": -2.27, "lower_mark_eV": -6.9, "upper_mark_eV": -0.6}, "Zn 3d": {"electrons_per_atom": 9.9, "centre_eV": -8.07, "lower_mark_eV": -8.3, "upper_mark_eV": -7.7}, "Ge 4s": {"electrons_per_atom": 1.5, "centre_eV": -9.28, "lower_mark_eV": -10.7, "upper_mark_eV": -4.9}, "Ge 4p": {"electrons_per_atom": 3.7, "centre_eV": -3.12, "lower_mark_eV": -6.4, "upper_mark_eV": -1.2}}, "states_at_the_fermi_level_per_eV_per_atom": 0.17, "mean_states_per_eV_per_atom_in_ranges_from_the_fermi_level": {"−1.5 to 0 eV": 0.33, "−0.3 to 0 eV": 0.15, "0 to 0.3 eV": 0.2, "0 to 1.5 eV": 0.44}, "shares_at_the_fermi_level_percent": {"Sc 3d": 66, "Ge 4p": 17, "Zn 3d": 1, "Ge 4s": 1, "the rest": 14}, "states_at_the_fermi_level_per_eV_per_atom_of_its_element": {"Sc 3d": 0.34, "Zn 3d": 0.007, "Ge 4s": 0.006, "Ge 4p": 0.088}}, "structure": {"cell": {"a": 4.103, "c": 14.551}, "sites": [["Sc", "2a", 0, 0, 0], ["Sc", "2b", 0, 0, 0.25], ["Zn", "4f", "1/3", "2/3", 0.1531], ["Ge", "4f", "1/3", "2/3", 0.6108]], "relaxed_in": "r²SCAN", "starting_structure": "a calculated one, made by putting other elements into a structure from the Materials Project or the Crystallography Open Database and relaxing it with the learned potential PET-OMat"}, "ground_state": {"method": "r²SCAN", "program": "our DFT code", "energy_above_hull_meV_per_atom": 0, "magnetic_order": "none"}, "notes_on_the_results": {"notes": ["Within 1.5 eV of the Fermi level the density of states, per eV and atom and averaged over about 0.1 eV, is highest (0.77) at the upper end of that range. Within 1.5 eV of the Fermi level it is lowest (0.13) at −0.35 eV."]}, "run_times": {"this_property": ["Our DFT code, r²SCAN single point with density of states (12 atoms, 300 k-points, 1,805-point k-mesh for the density of states): 16 s on 16 vCPUs (AMD EPYC)."]}}